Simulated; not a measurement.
{"material": "amorphous AlDyO₃ on 4H-SiC", "family": "amorphous insulators on GaN and silicon carbide", "design": {"channel": "4H-SiC", "host": "Dy", "guest": "Al", "share": 0.5, "nitrogen": 0}, "what": "one cell of amorphous AlDyO₃", "formula": "Al22Dy22O66", "method": "Quenched from the melt with the learned potential PET-MAD, which also gave the vibrations, and relaxed with its cell in r²SCAN (our DFT code). The gap with vibrations is from one snapshot, so its difference from the gap at rest is noisy. A gap is at Γ. It passes over one filled level for every 20 anions, and up to as many empty ones that are spread over fewer than ten atoms. The optical permittivity is from r²SCAN in VASP.", "check_against_measurements": {"summary": "Barriers for holes were compared with 18 photoemission values from three groups, mostly of simple oxides on GaN. A change of insulator within one group's values was 0.63 eV off, against 1.03 eV for predicting no change, but among the metal oxides alone it was hardly better than predicting no change. Barriers for electrons failed the same check (1.6 eV off, no better than no change), and oxynitrides, the interface's own dipole and the other properties are unchecked.", "properties": {"barrier for holes": {"bar": "missed, with an error in a change of 0.63 eV, where 0.5 was allowed and predicting no change gives 1.03", "least_change_taken_as_resolved": "0.65 eV"}}, "failed": {"barrier for electrons": "an error in a change of 1.63 eV, against a bar of 0.50 and 1.60 for predicting no change"}}, "known_limit": "Against 12 measured cases on GaN and SiC, ten of this method's conduction edges were within about 0.8 eV, as often high as low. MgO's was about 3 eV too low, and that of an oxide of Al and Ti 1.5 eV too high. So a change in the barrier for electrons between insulators was no better than predicting none. Where our DFT code holds a lanthanide's 4f shell in the core, it uses pslibrary's PAW files with an added f projector. That projector was set by agreement with VASP, so a repeat in VASP isn't wholly independent.", "caveats": ["The learned potential treated Dy as Y. DFT has Dy with its 4f shell in the core, so the edges leave out any 4f levels.", "By our own rule, a cell is partly crystallised if its cations' strongest Bragg peak is over half a perfect crystal's. Glassy ones have 0.15 to 0.4 of it, and some lie between.", "The hybrid's gaps of these glasses can miss those of real films by about 2 eV either way. Silica's is 9.9 eV against a measured 8.9 (Afanas'ev and Stesmans, 2000), and MgO's barriers on GaN are 2.3 eV for holes and 0.1 for electrons, against a measured 1.2 and 2.8 (Supardan and colleagues, 2019)."], "quench_ps": 13.8, "partly_crystallised": false, "density_g_cm3": 5.849, "optical_permittivity_zz": 3.222, "gap_ev": {"r2scan": 3.958, "hse06": 4.985, "dielectric_dependent_pbe0": 6.278, "dielectric_dependent_pbe0_with_vibrations": 6.032}, "cations": {"Al": {"anions_around": 4.273, "median_bond_angstrom": 1.783}, "Dy": {"anions_around": 6.591, "median_bond_angstrom": 2.311}}, "largest_force_left_ev_angstrom": 0.037, "structure_from_learned_potential": {"lattice_angstrom": [[11.449, 0.0, 0.0], [0.0, 11.449, 0.0], [0.0, 0.0, 11.449]], "sites_fractional": [["Al", 0.7949, 0.9251, 0.5078], ["O", 0.2735, 0.8362, 0.2058], ["O", 0.7501, 0.9458, 0.153], ["Al", 0.8603, 0.1881, 0.7366], ["O", 0.5044, 0.1874, 0.8045], ["O", 0.9856, 0.1011, 0.6749], ["O", 0.3034, 0.59, 0.174], ["Dy", 0.6439, 0.4161, 0.3121], ["O", 0.6673, 0.6047, 0.3704], ["O", 0.8092, 0.4978, 0.6431], ["O", 0.6842, 0.3316, 0.4914], ["O", 0.359, 0.2168, 0.083], ["O", 0.9024, 0.639, 0.4839], ["O", 0.6265, 0.0489, 0.9672], ["Dy", 0.0437, 0.9274, 0.6966], ["Al", 0.1408, 0.3039, 0.3979], ["Dy", 0.4005, 0.2193, 0.2829], ["O", 0.5532, 0.4089, 0.6752], ["Al", 0.2533, 0.9792, 0.8742], ["Dy", 0.2187, 0.5431, 0.0005], ["O", 0.59, 0.202, 0.3232], ["Al", 0.7251, 0.3726, 0.6364], ["Al", 0.4802, 0.2692, 0.675], ["O", 0.9894, 0.3083, 0.3865], ["Dy", 0.7968, 0.6872, 0.651], ["O", 0.9841, 0.3237, 0.1432], ["O", 0.5362, 0.5984, 0.8473], ["O", 0.579, 0.8045, 0.002], ["O", 0.2155, 0.1308, 0.8615], ["Dy", 0.0191, 0.7847, 0.4374], ["Dy", 0.2655, 0.4718, 0.5993], ["O", 0.219, 0.2859, 0.2707], ["O", 0.1496, 0.1981, 0.5187], ["O", 0.0688, 0.0796, 0.3373], ["Al", 0.432, 0.5059, 0.16], ["Al", 0.3609, 0.0643, 0.0855], ["O", 0.8469, 0.4588, 0.3389], ["Dy", 0.676, 0.1363, 0.1496], ["O", 0.4675, 0.0427, 0.1892], ["O", 0.1593, 0.4429, 0.457], ["O", 0.3869, 0.6129, 0.6335], ["Dy", 0.9353, 0.1474, 0.4742], ["Al", 0.5299, 0.9368, 0.9388], ["O", 0.9524, 0.6484, 0.806], ["O", 0.4073, 0.4506, 0.0114], ["Al", 0.8849, 0.3213, 0.2649], ["Al", 0.0801, 0.6075, 0.7353], ["Dy", 0.6802, 0.7649, 0.1725], ["Dy", 0.2872, 0.7913, 0.5974], ["O", 0.8596, 0.7104, 0.2583], ["Al", 0.9762, 0.7281, 0.1542], ["O", 0.3227, 0.0765, 0.3884], ["O", 0.7339, 0.0698, 0.5218], ["Dy", 0.8593, 0.317, 0.9977], ["Al", 0.1813, 0.0615, 0.44], ["Al", 0.0852, 0.7632, 0.9201], ["O", 0.6762, 0.8418, 0.5464], ["Al", 0.6526, 0.1706, 0.8602], ["O", 0.5226, 0.1673, 0.5673], ["O", 0.5781, 0.5592, 0.1412], ["O", 0.4543, 0.4068, 0.2745], ["O", 0.1845, 0.3624, 0.955], ["O", 0.1503, 0.9232, 0.5099], ["O", 0.2103, 0.0494, 0.1148], ["O", 0.4421, 0.8857, 0.5312], ["O", 0.616, 0.644, 0.6266], ["O", 0.6585, 0.2753, 0.9775], ["O", 0.7222, 0.2715, 0.7529], ["O", 0.1794, 0.6543, 0.8446], ["O", 0.7711, 0.0701, 0.8012], ["O", 0.1155, 0.6937, 0.6102], ["O", 0.5375, 0.8731, 0.795], ["Dy", 0.111, 0.2467, 0.7419], ["O", 0.0702, 0.666, 0.0431], ["Dy", 0.5664, 0.9778, 0.6328], ["Dy", 0.8228, 0.9502, 0.9582], ["Dy", 0.5416, 0.715, 0.4652], ["O", 0.9886, 0.876, 0.8697], ["O", 0.0227, 0.879, 0.1438], ["Dy", 0.9204, 0.0204, 0.2239], ["Dy", 0.3567, 0.2827, 0.9076], ["O", 0.954, 0.2571, 0.8427], ["O", 0.832, 0.1726, 0.3057], ["O", 0.3316, 0.3201, 0.7019], ["O", 0.3271, 0.7222, 0.4029], ["O", 0.2369, 0.9125, 0.7393], ["O", 0.8534, 0.7426, 0.0395], ["O", 0.7428, 0.7326, 0.8349], ["Al", 0.594, 0.7405, 0.8597], ["Al", 0.5182, 0.5586, 0.6989], ["O", 0.1938, 0.8672, 0.9682], ["O", 0.5626, 0.8192, 0.3069], ["Dy", 0.1472, 0.237, 0.1048], ["O", 0.0915, 0.6974, 0.2818], ["Al", 0.1705, 0.9025, 0.1165], ["O", 0.8995, 0.8553, 0.601], ["Al", 0.6418, 0.1868, 0.4666], ["Al", 0.8192, 0.6062, 0.3594], ["Dy", 0.9575, 0.4491, 0.5232], ["Al", 0.2462, 0.6967, 0.272], ["O", 0.8907, 0.9322, 0.3924], ["O", 0.0987, 0.4592, 0.6926], ["O", 0.749, 0.334, 0.1737], ["O", 0.3884, 0.9918, 0.9535], ["Al", 0.845, 0.6475, 0.9187], ["O", 0.7971, 0.5062, 0.9559], ["O", 0.8863, 0.2844, 0.6053], ["Dy", 0.6129, 0.4674, 0.9793], ["Dy", 0.4035, 0.9137, 0.3274], ["O", 0.8636, 0.1169, 0.0524]]}, "structure_after_r2scan": {"lattice_angstrom": [[11.569, 0.187, -0.03], [0.187, 11.207, 0.003], [-0.03, 0.003, 11.442]], "sites_fractional": [["Al", 0.7948, 0.924, 0.5056], ["O", 0.2665, 0.836, 0.2096], ["O", 0.746, 0.9452, 0.1542], ["Al", 0.8681, 0.1881, 0.741], ["O", 0.5126, 0.1811, 0.7894], ["O", 0.9935, 0.1018, 0.677], ["O", 0.3013, 0.5897, 0.1774], ["Dy", 0.6444, 0.4182, 0.3135], ["O", 0.6722, 0.6007, 0.3941], ["O", 0.8002, 0.5014, 0.6324], ["O", 0.6866, 0.3297, 0.4898], ["O", 0.363, 0.2162, 0.0846], ["O", 0.9071, 0.6408, 0.4832], ["O", 0.6274, 0.045, 0.9613], ["Dy", 0.0449, 0.923, 0.6996], ["Al", 0.1383, 0.3048, 0.3937], ["Dy", 0.4, 0.2166, 0.2862], ["O", 0.5597, 0.409, 0.669], ["Al", 0.2574, 0.98, 0.8769], ["Dy", 0.231, 0.5479, 0.9987], ["O", 0.5915, 0.2025, 0.3157], ["Al", 0.7281, 0.3694, 0.6352], ["Al", 0.4807, 0.2733, 0.6662], ["O", 0.9885, 0.3052, 0.3838], ["Dy", 0.7976, 0.691, 0.6512], ["O", 0.9804, 0.316, 0.1386], ["O", 0.5316, 0.5919, 0.8552], ["O", 0.5847, 0.7961, 0.9908], ["O", 0.2256, 0.1368, 0.8649], ["Dy", 0.0233, 0.7854, 0.4411], ["Dy", 0.259, 0.4813, 0.5927], ["O", 0.217, 0.2864, 0.2673], ["O", 0.1474, 0.2003, 0.518], ["O", 0.0667, 0.0703, 0.3391], ["Al", 0.4312, 0.5049, 0.1697], ["Al", 0.3607, 0.0609, 0.0884], ["O", 0.8458, 0.4587, 0.3366], ["Dy", 0.6729, 0.1392, 0.1417], ["O", 0.463, 0.0354, 0.195], ["O", 0.1527, 0.4468, 0.452], ["O", 0.3942, 0.6111, 0.6253], ["Dy", 0.9347, 0.1443, 0.4738], ["Al", 0.532, 0.9327, 0.9337], ["O", 0.9443, 0.6389, 0.7962], ["O", 0.4123, 0.4491, 0.0201], ["Al", 0.8833, 0.3213, 0.2609], ["Al", 0.0777, 0.6053, 0.7368], ["Dy", 0.6753, 0.7668, 0.1692], ["Dy", 0.2898, 0.7936, 0.5992], ["O", 0.853, 0.7072, 0.2531], ["Al", 0.9744, 0.7261, 0.1545], ["O", 0.3193, 0.0755, 0.3907], ["O", 0.733, 0.0705, 0.5214], ["Dy", 0.8546, 0.3134, 0.9937], ["Al", 0.1801, 0.0602, 0.4417], ["Al", 0.0889, 0.7669, 0.9285], ["O", 0.6786, 0.8404, 0.5426], ["Al", 0.656, 0.1694, 0.8559], ["O", 0.519, 0.1724, 0.553], ["O", 0.5754, 0.558, 0.1571], ["O", 0.4524, 0.4071, 0.2868], ["O", 0.1955, 0.3684, 0.9504], ["O", 0.151, 0.922, 0.5157], ["O", 0.2101, 0.0541, 0.1137], ["O", 0.4422, 0.8864, 0.5311], ["O", 0.6071, 0.672, 0.6676], ["O", 0.6483, 0.2738, 0.9768], ["O", 0.7321, 0.2787, 0.7631], ["O", 0.1746, 0.6566, 0.844], ["O", 0.7788, 0.0694, 0.8011], ["O", 0.1225, 0.6874, 0.6113], ["O", 0.5343, 0.8795, 0.7875], ["Dy", 0.117, 0.2489, 0.7415], ["O", 0.0738, 0.6629, 0.0457], ["Dy", 0.5644, 0.9838, 0.6283], ["Dy", 0.818, 0.941, 0.9569], ["Dy", 0.5435, 0.7134, 0.4766], ["O", 0.9881, 0.8725, 0.871], ["O", 0.0204, 0.8803, 0.1372], ["Dy", 0.9151, 0.022, 0.2219], ["Dy", 0.3672, 0.281, 0.9083], ["O", 0.9634, 0.2561, 0.8462], ["O", 0.8295, 0.1758, 0.3076], ["O", 0.3363, 0.3291, 0.6983], ["O", 0.3176, 0.7215, 0.4073], ["O", 0.237, 0.9129, 0.7431], ["O", 0.8576, 0.7424, 0.037], ["O", 0.7482, 0.745, 0.8344], ["Al", 0.5969, 0.7355, 0.8337], ["Al", 0.5173, 0.5567, 0.7052], ["O", 0.1955, 0.8697, 0.9717], ["O", 0.5578, 0.8078, 0.31], ["Dy", 0.1509, 0.2445, 0.0973], ["O", 0.0864, 0.6977, 0.2816], ["Al", 0.1667, 0.9073, 0.1191], ["O", 0.9008, 0.8574, 0.6012], ["Al", 0.6427, 0.187, 0.4588], ["Al", 0.8191, 0.6085, 0.3622], ["Dy", 0.9558, 0.4472, 0.5227], ["Al", 0.2397, 0.6951, 0.2755], ["O", 0.8894, 0.9302, 0.3907], ["O", 0.0983, 0.4546, 0.6902], ["O", 0.7471, 0.3387, 0.1681], ["O", 0.3908, 0.9882, 0.9564], ["Al", 0.8451, 0.6478, 0.9153], ["O", 0.7927, 0.5088, 0.9552], ["O", 0.8838, 0.2837, 0.6072], ["Dy", 0.6127, 0.4707, 0.991], ["Dy", 0.3986, 0.9067, 0.3292], ["O", 0.8519, 0.1159, 0.0511]]}, "run_times": ["r²SCAN and HSE06 on the channel's crystal in our DFT code (8 atoms): 8 s on 16 vCPUs (Intel Xeon).", "melt, quench and vibrations of the glass with PET-MAD, 6 runs (110 atoms): 908 to 1,233 s each on 4 vCPUs (Intel Xeon).", "r²SCAN relaxation of the glass in our DFT code, 6 runs (110 atoms): 151 to 735 s each on 16 vCPUs (AMD EPYC, Intel Xeon).", "levels of the glass in our DFT code, once with HSE06 and twice with dielectric-dependent PBE0, 6 runs (110 atoms): 207 to 403 s each on 16 vCPUs (AMD EPYC, Intel Xeon).", "melt and quench of the insulator on the channel with PET-MAD, 10 runs (280 atoms): 691 to 2,024 s each on 16 vCPUs (AMD EPYC, Intel Xeon).", "r²SCAN relaxation of the stack in our DFT code, 10 runs (376 atoms): 154 to 596 s each on 16 vCPUs (AMD EPYC, Intel Xeon)."]}